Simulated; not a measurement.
{"formula": "MgAg2Au", "space_group": "P4/mmm", "property": "optical response and colour of a metal", "method": {"name": "r²SCAN", "program": "dft", "known_error": "In our tests on 21 metals, its reflectance near 633 nm missed the measured one by 4 percentage points in the median, but by 19 to 28 in copper, TiN and AuAl₂, and in an earlier test by 38 in VN."}, "notes": ["The spectrum is that of independent particles, without local fields or spin–orbit coupling. The free electrons' damping isn't calculated, but taken as 0.1 eV. The transitions between bands are smeared by 0.1 eV, and their lifetimes, which would smooth peaks and dips, are left out.", "A reflectance is a flat surface's at normal incidence, and the colour is that of its mirror reflection in daylight. They and ε are means over polarisations. The film is free-standing and has that mean ε, and the sunlight is AM1.5G. The sphere is far smaller than the wavelength, and a value for a range is a mean over photon energy. The dip is the lowest clear local minimum from 390 to 750 nm, and its place is only rough.", "r²SCAN puts the filled d bands of Ag and Au too high, so any transitions from them begin too low, in a true metal by some tenths of an eV.", "The lowest plasmon is taken as the first energy at which ε₁ rises through zero with an ε₂ under 2, or under 5 if that zero is sharp."], "caution": "The crystal's structure or ground state is in some doubt; see the notes after the results.", "values": {"unscreened_plasma_energy_of_free_electrons_eV": 8.38, "least_unscreened_plasma_energy_over_polarisations_eV": 8.22, "polarisation_of_plasmon_and_onset": "none, as they are those of the mean ε", "lowest_plasmon_eV": null, "interband_onset_eV": null, "reflectance_percent": {"450 nm": 84, "550 nm": 88, "633 nm": 85, "650 nm": 84}, "permittivity_at_633_nm": {"ε1": -21, "ε2": 9.1}, "dip_in_reflectance": {"wavelength_nm": 700, "reflectance_percent": 82}, "interband_ε2": {"0.5 eV": 51, "0.75 eV": 29, "1 eV": 14, "1.25 eV": 7.3, "1.5 eV": 6.1, "2 eV": 7.2, "3 eV": 1.8, "5 eV": 3.7}, "plasmonic_quality_−ε1/ε2_at_633_nm": 2.3, "colour_CIELAB": {"L*": 95, "a*": -2, "b*": 3, "C*": 3}, "sunlight_absorbed_by_an_opaque_piece_percent": 14, "daylight_through_a_10_nm_film_percent": 39, "width_of_hyperbolic_range_eV": 0.0, "absorption_of_a_small_sphere_in_water_um2_per_um3": {"400 to 700 nm": 31, "700 to 1350 nm": 1.7}, "mean_interband_ε2_from_800_to_2500_nm": 19}, "structure": {"cell": {"a": 4.041, "c": 4.255}, "sites": [["Mg", "1a", 0, 0, 0], ["Ag", "2e", 0, 0.5, 0.5], ["Au", "1c", 0.5, 0.5, 0]], "relaxed_in": "r²SCAN", "starting_structure": "a calculated one from the Alexandria database"}, "ground_state": {"method": "r²SCAN", "program": "dft", "energy_above_hull_meV_per_atom": 47, "magnetic_order": "none"}, "notes_on_the_results": {"notes": ["The free electrons' plasma energy is 8.38 eV (8.2 across c and 8.7 along c). The mean ε₁ first rises through zero at 7.36 eV, but with an ε₂ of 2.1 that is too damped to count as a plasmon. With such a loss a zero counts only if its width is under a fifth of its energy, and this one's width is more than that energy. The mean ε has no plasmon up to 23 eV.", "Up to 8 eV, the mean ε₂ of the transitions between bands has local peaks of 11 at 1.8 eV and 5.3 at 3.6 eV. It is already over 1 at 0.3 eV, the lowest energy that is looked at, so no onset is given.", "At 633 nm, depending on the polarisation, it reflects 83% across c and 89% along c, a contrast of 6 points.", "Between 0.5 and 5 eV, a small sphere of it in water absorbs with its most prominent peak at 3.08 eV, where its cross-section for each volume is 148 μm² per μm³ and ε is −4.0 + 1.7i for the polarisation that absorbs most. The sphere's plasmon needs ε₁ near −3.5 and a small ε₂.", "From 7.29 eV to 7.66 eV, ε₁ is negative for one polarisation and positive for another. But to count as hyperbolic it has to be larger in size than ε₂ in both, and no such range is 0.05 eV wide. Within that stretch it comes nearest at 7.44 eV, where ε is 0.10 + 2.1i across c and −0.10 + 2.1i along c.", "The remaining notes are on the crystal's structure and ground state.", "The crystal's relaxation began in space group Pmmm with 4 atoms in the primitive cell, and ended within 0.03 Å of the higher symmetry of space group P4/mmm.", "Another structure of this formula, one from OQMD in space group I4/mmm, lies 6 meV per atom below the crystal."]}, "run_times": {"this_property": ["r²SCAN single point with independent-particle optics (4 atoms, 810 k-points, 405-point k-mesh for the optics, 57 bands, k·p interpolation between the k-points): 15 s on 4 vCPUs (AMD EPYC)."]}}